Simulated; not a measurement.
{"formula": "Y3PtGa5", "space_group": "P-62m", "property": "optical response and colour of a metal", "method": {"name": "r²SCAN", "program": "dft", "known_error": "In our tests on 21 metals, its reflectance near 633 nm missed the measured one by 4 percentage points in the median, but by 19 to 28 in copper, TiN and AuAl₂, and in an earlier test by 38 in VN."}, "notes": ["The spectrum is that of independent particles, without local fields or spin–orbit coupling. The free electrons' damping isn't calculated, but taken as 0.1 eV. The transitions between bands are smeared by 0.1 eV, and their lifetimes, which would smooth peaks and dips, are left out.", "A reflectance is a flat surface's at normal incidence, and the colour is that of its mirror reflection in daylight. They and ε are means over polarisations. The film is free-standing and has that mean ε, and the sunlight is AM1.5G. The sphere is far smaller than the wavelength, and a value for a range is a mean over photon energy.", "The lowest plasmon is taken as the first energy at which ε₁ rises through zero with an ε₂ under 2, or under 5 if that zero is sharp. The strongest peak of energy loss can lie far higher. Over 8 eV ε₁ often grazes zero, so the plasmon can be many eV wide, and another zero could have counted. Its energy hasn't been tested against measurement."], "values": {"unscreened_plasma_energy_of_free_electrons_eV": 2.59, "least_unscreened_plasma_energy_over_polarisations_eV": 2.36, "polarisation_of_plasmon_and_onset": "along c", "lowest_plasmon_eV": 14.32, "interband_onset_eV": null, "reflectance_percent": {"450 nm": 56, "550 nm": 55, "633 nm": 56, "650 nm": 55}, "permittivity_at_633_nm": {"ε1": 15, "ε2": 31}, "interband_ε2": {"0.5 eV": 23, "0.75 eV": 24, "1 eV": 24, "1.25 eV": 20, "1.5 eV": 21, "2 eV": 32, "3 eV": 19, "5 eV": 9.1}, "colour_CIELAB": {"L*": 79, "a*": 2, "b*": 0, "C*": 2}, "sunlight_absorbed_by_an_opaque_piece_percent": 47, "daylight_through_a_10_nm_film_percent": 16, "width_of_hyperbolic_range_eV": 0.0, "absorption_of_a_small_sphere_in_water_um2_per_um3": {"400 to 700 nm": 10, "700 to 1350 nm": 3.9}, "mean_interband_ε2_from_800_to_2500_nm": 22}, "structure": {"cell": {"a": 6.944, "c": 4.251}, "sites": [["Y", "3f", 0.4155, 0, 0], ["Pt", "1a", 0, 0, 0], ["Ga", "2d", "1/3", "2/3", 0.5], ["Ga", "3g", 0.7595, 0, 0.5]], "relaxed_in": "r²SCAN", "starting_structure": "a guess, made by putting other elements into a known structure and scaling its cell"}, "ground_state": {"method": "r²SCAN", "program": "dft", "energy_above_hull_meV_per_atom": 13, "magnetic_order": "none"}, "notes_on_the_results": {"notes": ["The free electrons' plasma energy is 2.59 eV (2.4 across c and 3.0 along c). The plasmon is given for light polarised along c, where the crystal conducts best. That polarisation's ε₁ first rises through zero at 0.55 eV, but with an ε₂ of 25 that is too damped to count as a plasmon. The lowest zero that is sharp, or has little loss, is the plasmon at 14.32 eV.", "Up to 8 eV, the mean ε₂ of the transitions between bands has a local peak of 31 at 2.0 eV. For light polarised along c, the ε₂ of the transitions between bands is already over 1 at 0.3 eV, the lowest energy that is looked at, so no onset is given. A clear window, in which it stays under 1 just above the plasmon, is looked for only where the plasmon lies under 5 eV.", "At 633 nm, depending on the polarisation, it reflects 55% across c and 58% along c, a contrast of 2 points by the unrounded values.", "The absorption of a small sphere of it in water has no strong, clear peak between 0.5 and 5 eV, but rises to 60 μm² per μm³ by 5 eV. The sphere's plasmon needs ε₁ near −3.5 and a small ε₂.", "From 3.35 eV to 4.12 eV, ε₁ is negative for one polarisation and positive for another, and that is the widest of several such stretches. But to count as hyperbolic it has to be larger in size than ε₂ in both, and no such range is 0.05 eV wide. Within that stretch it comes nearest at 3.52 eV, where ε is −3.5 + 13i across c and 1.6 + 13i along c."]}, "run_times": {"this_property": ["r²SCAN single point with independent-particle optics (9 atoms, 490 k-points, 132 bands, k·p interpolation between the k-points): 77 s on 4 vCPUs (AMD EPYC)."]}}